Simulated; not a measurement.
{"formula": "VCrCoIr", "space_group": "Pmmm", "property": "magnetic moments under pressure", "method": {"name": "r²SCAN, from cells of slightly less and more volume with the shape and atoms relaxed, at 0 K", "program": "dft", "known_error": "In our tests of r²SCAN on three strongly magnetic metals, the net moment's fall with pressure was within 12% of the measured one in two of them, but three times too small in YFe₂, and in 29 crystals whose d ln m/d ln V was 1 or more, another meta-GGA found no magnetic order in half, and typically differed by a factor of two in the rest."}, "notes": ["The values leave out spin–orbit coupling.", "The remaining notes are on the crystal's structure and ground state.", "r²SCAN puts the magnetic metals Cr, Fe and Co too low in energy beside many of their compounds, so one that has been made can seem unstable, most of all where that element is among its competing phases.", "r²SCAN can give a metal moments that are too large, or that the real one lacks, and can choose the wrong order."], "values": {"log_moment_slope_with_log_volume": 1.68, "hydrostatic_bulk_modulus_GPa": 200}, "structure": {"cell": {"a": 3.419, "b": 3.979, "c": 3.79}, "sites": [["V", "1a", 0, 0, 0], ["Cr", "1g", 0, 0.5, 0.5], ["Co", "1f", 0.5, 0.5, 0], ["Ir", "1d", 0.5, 0, 0.5]], "relaxed_in": "r²SCAN", "starting_structure": "a calculated one from the Alexandria database"}, "ground_state": {"method": "r²SCAN", "program": "dft", "energy_above_hull_meV_per_atom": 128, "magnetic_order": "antiferromagnetic"}, "notes_on_the_results": {"notes": ["With 2% less and more volume (steps of 0.02 in ln V), and the shape and atoms relaxed, in the same magnetic order, the pressure changes by +4.00 and −4.00 GPa, which is a bulk modulus of 200 GPa. Each 1% of volume changes a by −0.04%, b by 0.56% and c by 0.48%.", "The integral of the spin density's size, which is 1.15 μB per atom, changes by −3.76% when squeezed and by +2.97% when stretched, so d ln m/d ln V is 1.68."]}, "run_times": {"this_property": ["r²SCAN relaxation in a fixed cell, 8 runs (8 atoms, 880 k-points, spin-polarised, 1 step): 15 to 38 s each on 16 vCPUs, summing to 3.3 min."]}}